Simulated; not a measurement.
{"formula": "Li2MoO4", "space_group": "R-3", "property": "relaxed structure and ground state", "method": {"name": "rev-vdW-DF2", "program": "VASP 6.6.1", "in_general": "The crystal is relaxed with density functional theory in VASP, a plane-wave PAW code, using rev-vdW-DF2, a nonlocal van der Waals functional, with spin. DFT starts from a learned potential's guess (PET-MAD or PET-OMat) where that lies near the starting structure, and from the starting structure too where the guess goes far. A few collinear magnetic orders are tried wherever a moment survives, and the relaxation keeps the starting symmetry unless such an order lowers it. All this is at 0 K, for perfectly ordered crystals, without zero-point energy, spin–orbit coupling or a Hubbard U. VASP gives the energies, forces and stresses, and our own optimiser moves the atoms and the cell, with the stress corrected for the finite cutoff."}, "values": {"volume_Å3_per_atom": 13.64, "density_g_per_cm3": 3.02, "formation_energy_eV_per_atom": -2.295, "band_gap_eV": 4.33, "least_direct_gap_eV": 4.37, "magnetic_order": "none"}, "structure": {"cell": {"a": 14.38, "c": 9.599}, "sites": [["Li", "18f", 0.0189, 0.2114, 0.4143], ["Li", "18f", 0.0225, 0.2135, 0.0847], ["Mo", "18f", 0.0187, 0.2143, 0.7495], ["O", "18f", 0.0014, 0.3281, 0.7486], ["O", "18f", 0.087, 0.213, 0.5955], ["O", "18f", 0.0886, 0.2141, 0.9029], ["O", "18f", 0.0981, 0.2094, 0.2499]], "relaxed_in": "rev-vdW-DF2", "starting_structure": "a measured one from the Crystallography Open Database", "before_relaxation": {"space_group": "R-3", "cell": {"a": 14.318, "c": 9.576}, "sites": [["Li", "18f", 0.0194, 0.2117, 0.4139], ["Li", "18f", 0.0242, 0.2136, 0.0851], ["Mo", "18f", 0.0193, 0.2151, 0.7494], ["O", "18f", 0.0019, 0.3283, 0.7487], ["O", "18f", 0.0875, 0.2138, 0.5965], ["O", "18f", 0.0889, 0.2145, 0.9019], ["O", "18f", 0.0996, 0.2098, 0.2502]]}}, "measured": ["Measured at 150 K: a = 14.318 Å and c = 9.576 Å (Yip et al., Dalton Transactions, 2009; COD 7024042). The relaxed volume is 1.1% larger. In the measured cell, the relaxed fractional coordinates put every atom within 0.03 Å of its measured place."], "notes_on_the_results": {"notes": ["Relaxed Li₂MoO₄: space group R-3, 42 atoms in the primitive cell, 13.64 Å³ per atom, 3.02 g/cm³", "Neighbours: Li1 and Li2 have 4 O at 1.94 to 1.99 Å [LiO₄ tetrahedron, angles 101 to 116°]. Mo has 4 O (1 at 1.77 and 3 at 1.78 Å) [MoO₄ tetrahedron]. O1, O2, O3 and O4 have 1 Mo at 1.77 to 1.78 Å and 2 Li at 1.94 to 1.99 Å. The shortest Li–Li distance is 3.16 Å and Li–Mo 3.22 Å.", "Formation energy: −2.295 eV per atom, from bcc Li (space group Im-3m), bcc Mo (space group Im-3m) and O₂ molecules.", "Magnetism: no moments survive from a start with parallel spins.", "Band gap (rev-vdW-DF2): 4.33 eV, indirect, from Γ to a point near the zone-boundary point k = (1, 0, 0). The least direct gap is 4.37 eV, at a point near k = (0.02, 0.87, 0.01). Here k is in the reciprocal axes of the conventional cell."]}, "run_times": {"this_calculation": ["The learned potential PET-MAD, first guess at the structure, which DFT may not use (42 atoms): 11 s on 4 vCPUs (AMD EPYC).", "VASP, rev-vdW-DF2 single point, 2 runs (42 atoms): 2.2 min (2×2×2 k-mesh, spin-polarised, light settings) and 4.4 min (54 k-points) on 32 vCPUs.", "The learned potential PET-OMat, finite-difference Hessian to precondition DFT's relaxation (42 atoms): 13 s on 4 vCPUs (AMD EPYC).", "VASP, rev-vdW-DF2 relaxation (42 atoms, 2×2×2 k-mesh, 3 steps): 3.8 min on 32 vCPUs (Intel Xeon).", "VASP, rev-vdW-DF2 single point with band energies (42 atoms, 3×3×3 k-mesh, bands at 90 k-points): 12 min on 32 vCPUs (Intel Xeon).", "Together these used 12 vCPU-hours."]}}